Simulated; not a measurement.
{"formula": "C10H18AuClCuN4O4", "space_group": "C222_1", "property": "magnetic ground state among collinear orders", "method": {"name": "r²SCAN+rVV10", "program": "dft", "known_error": "On insulators without a U in our tests, it told rightly whether a magnet has a net moment or is an antiferromagnet in 124 of 135, missed measured ordered moments by 0.4 μB on average, and gave an order to 9 of 22 that really have none. Its competing phases and elements may have used any of our builds. Put on one zero, their energies agreed within 0.13 meV per atom in nine of ten, but about one magnetic run in fifty ended in another state."}, "notes": ["The moments are spins alone, and a site's is that within a sphere whose radius is about 0.4 of its atom's shortest bond.", "A label such as N2 counts that element's sites, in the structure's order.", "The values with spin–orbit coupling rest on a further run, with no atom moved and the spins started along c. All the others leave it out.", "Without a U, the gap in r²SCAN+rVV10 of a compound with moments on an open d shell can be several times too narrow."], "caution": "Some of these results are doubtful; see the notes after them.", "structure": {"cell": {"a": 7.033, "b": 17.453, "c": 12.605}, "sites": [["N", "8c", 0.0143, 0.1468, 0.1415], ["N", "8c", 0.0188, 0.3125, 0.1417], ["H", "8c", 0.0372, 0.2447, 0.4926], ["H", "8c", 0.0389, 0.3442, 0.5182], ["H", "8c", 0.0436, 0.4557, 0.4452], ["H", "8c", 0.01, 0.4205, 0.8482], ["H", "8c", 0.1625, 0.3153, 0.1294], ["H", "8c", 0.1754, 0.4553, 0.1233], ["H", "8c", 0.1947, 0.4683, 0.6966], ["H", "8c", 0.1961, 0.3832, 0.3011], ["H", "8c", 0.2305, 0.3014, 0.4479], ["Cu", "4b", 0, 0.2262, 0.25], ["Au", "4a", 0.0119, 0, 0], ["C", "8c", 0.0123, 0.0928, 0.0882], ["C", "8c", 0.0202, 0.4563, 0.1338], ["C", "8c", 0.0392, 0.4716, 0.6938], ["C", "8c", 0.0403, 0.3846, 0.3059], ["C", "8c", 0.0774, 0.3001, 0.4607], ["O", "8c", 0.0567, 0.1758, 0.6617], ["O", "8c", 0.1576, 0.2725, 0.7819], ["Cl", "4b", 0, 0.7757, 0.25]], "relaxed_in": "r²SCAN+rVV10", "starting_structure": "a measured one from the Crystallography Open Database"}, "values": {"magnetic_order": "antiferromagnetic", "kind_of_order_is_decided_in_this_method": false, "net_moment_μB_per_formula_unit": 0.0, "site_moments_μB": {"N2": [0.05, -0.05], "Cu": [0.63, -0.63]}, "with_spin_orbit": {"sizes_of_spin_moments_μB": {"Cu": 0.63}}, "without_it_on_the_same_k_points": {"sizes_of_spin_moments_μB": {"Cu": 0.63}}, "list_of_orders": [{"order": "spins opposed in none of the Cu–Cu pairs at 7.03 Å, none at 7.26 Å and all at 9.41 Å", "energy_meV_per_magnetic_atom": -0.5}, {"order": "the ground state's order (spins opposed in none of the Cu–Cu pairs at 7.03 Å, all at 7.26 Å and none at 9.41 Å)", "energy_meV_per_magnetic_atom": -0.5}, {"order": "spins opposed in all of the Cu–Cu pairs at 7.03 Å, half at 7.26 Å and half at 9.41 Å", "energy_meV_per_magnetic_atom": -0.2}, {"order": "spins opposed in none of the Cu–Cu pairs at 7.03 Å, half at 7.26 Å and all at 9.41 Å", "energy_meV_per_magnetic_atom": -0.1}, {"order": "parallel spins", "energy_meV_per_magnetic_atom": 0}]}, "ground_state": {"method": "r²SCAN+rVV10", "program": "dft", "energy_above_hull_meV_per_atom": 423}, "notes_on_the_results": {"notes": ["By their coarse meshes of k-points, the list's energies can be several meV off.", "The magnetic order is undecided, since the lowest states are too close to rank with confidence. One of them has a net moment of 1.0 μB per formula unit, and the values are for another. Spins are parallel out to 7.03 Å, and opposed in all of the Cu–Cu pairs at 7.26 Å and in none at 9.41 Å. The spins form alternating (001) layers, 6.3 Å apart. With its spins parallel, the net moment is 1.00 μB per formula unit, which counts the spin outside the spheres too. The spins lie 7.0 Å or more apart and hardly couple, so they would be paramagnetic at all but the lowest temperatures.", "This is the lowest state found from eight collinear starts. The list's distances and energies, per Cu, are from rougher runs with fewer k-points, on the structure relaxed from parallel spins. With the full k-points, and relaxed only where that promised a gain, this state lies 0.2 meV per Cu below parallel spins. Relaxing this order promised next to no gain, so its structure is the one to which the parallel start relaxed. The gap depends on the order: in r²SCAN+rVV10 and on the same k-points, another state, with a net moment of 1.0 μB per formula unit, has a gap that is 0.09 eV narrower. The list leaves out further states, from −0.1 up."]}}